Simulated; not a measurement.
{"formula": "LiAcOTe", "space_group": "P4/nmm", "property": "refractive index and optical absorption", "method": {"name": "r²SCAN by independent particles, moved to HSE06's gap, without excitons, local fields, phonons or spin–orbit coupling", "program": "dft", "known_error": "In our tests on 54 crystals with direct gaps over 1.2 eV, it missed the refractive index measured below the gap by 3% on average, while Abbe numbers were about a quarter too high, and absorption near the edge was often only half the measured."}, "notes": ["If p, d or f levels of Te form a band edge, spin–orbit coupling mixes them, which can brighten a weak or forbidden transition, though not one that parity forbids, and can shrink the spread between polarisations.", "The onsets share the error of HSE06's gap. In our tests on 150 semiconductors to which it gave 1 to 4 eV, HSE06 missed the measured gap by 0.3 eV on average, and was up to about 1 eV too narrow in ionic ones.", "The remaining notes are on the crystal's structure and ground state.", "The gap in r²SCAN is typically 20 to 30% too narrow, by our tests.", "With spin–orbit coupling a gap in r²SCAN is usually too narrow, so it needn't be nearer the real one than the gap without."], "caution": "Some of these results are doubtful; see the notes after them.", "values": {"refractive_index_at_long_wavelengths": 2.32, "electronic_permittivity": 5.39, "refractive_index_at_589_nm": 2.44, "refractive_index_at_589_nm_by_polarisation": {"across c": 2.46, "along c": 2.4}, "birefringence_at_long_wavelengths": 0.05, "birefringence_at_589_nm": 0.064, "abbe_number": 15, "onset_of_direct_absorption_at_1_per_μm_eV": 3.84, "onset_above_band_gap_eV": 0.73, "onset_of_direct_absorption_at_10_per_μm_eV": 4.11, "direct_absorption_at_589_nm_per_μm": 0, "efficiency_of_an_ideal_solar_cell_0.5_μm_thick_by_direct_absorption_percent": 0.3}, "structure": {"origin_choice": 2, "cell": {"a": 4.345, "c": 9.855}, "sites": [["Li", "2a", 0.75, 0.25, 0], ["Ac", "2c", 0.25, 0.25, 0.3757], ["O", "2b", 0.75, 0.25, 0.5], ["Te", "2c", 0.25, 0.25, 0.8257]], "relaxed_in": "r²SCAN", "starting_structure": "a calculated one from the Alexandria database"}, "ground_state": {"method": "r²SCAN", "program": "dft", "energy_above_hull_meV_per_atom": 0, "magnetic_order": "none"}, "notes_on_the_results": {"notes": ["Every transition is moved up by 0.25 eV, which makes the least direct gap 3.11 eV, as in HSE06. That is also its band gap.", "The transition across r²SCAN's least direct gap, at Γ, is forbidden or nearly so: its Kane energy 2|p|²/m is under 0.01 eV. The first transition at that point whose mean Kane energy is 1 eV or more lies 0.84 eV higher.", "Direct absorption that is under 1 per μm, but can still matter in a thick piece, begins at the least direct gap of 3.11 eV.", "Some polarisation reaches 1 per μm at 3.83 eV, and at 4.16 eV all of them do, a spread of 0.32 eV. By axis, it is first reached at 3.83 eV across c and 4.16 eV along c.", "Up to 10 eV, the mean ε₂, smoothed by 0.1 eV, has peaks of 9.3 at 4.7 eV, 9.2 at 5.3 eV and 9.5 at 6.4 eV.", "Sunlight (AM1.5G) offers 1.3 mA/cm² above the band gap of 3.11 eV, of which a film 500 nm thick on a mirror, with no reflection at its front, absorbs 0.1. With only the radiative loss of a perfect absorber with that gap, a film's efficiency would be 0.3%.", "Spin–orbit coupling, which is left out, narrows the least direct gap by 0.33 eV, and may move the onsets by as much. A solar cell's efficiency could be far from this one."]}, "run_times": {"this_property": ["HSE06 single point with band energies (8 atoms, 64 k-points, bands at 1 k-point): 12 s on 16 vCPUs (AMD EPYC).", "r²SCAN single point with independent-particle optics, 2 runs (8 atoms, 100 k-points): 12 s (1 k-point for the optics, 41 empty bands) and 1.7 min (59 empty bands, k·p interpolation between the k-points) on 4 vCPUs (AMD EPYC).", "Together these used 11 vCPU-minutes."]}}